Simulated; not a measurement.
{"series": "TaI5* → TaI4* + I* on TaSi₂(10-12)", "what_changes": "the layer that covers the face", "about": "These values are gathered from the members' own records, and the series may have further members that aren't given here. A pair of members is compared in the methods that have both. The methods disagree on it if two put it in opposite orders, each by more than any stated margin, and it's otherwise too close to tell if one is within that margin. Signs are counted likewise. A percentage is null where the mean size is within the margin. Agreement between methods doesn't show that they're right.", "quantities": [{"quantity": "the top above the free molecule, in eV", "methods_and_checks": ["Plane-wave PAW DFT. rev-vdW-DF2 made the structures and vibrations, from starts that learned potentials proposed, and r²SCAN+rVV10, optB88-vdW and RPBE are single points on those structures. optB88-vdW is close kin to rev-vdW-DF2, so their agreement shows little. RPBE has no dispersion, so it binds large fragments too weakly, to the slab and to each other. A star marks what is adsorbed. Energies are electronic, with no zero-point energy unless they say so. PET-MAD ran with D3 dispersion. A covered cell keeps its whole layer, and no barrier to getting through that is counted. Against 15 barriers of small molecules on Ru, Rh, Ir and NiAl, derived from measurements (three are those of functionals that match molecular beams, one of them RPBE), the mean absolute error was 0.41 eV (46% of the mean size) in rev-vdW-DF2, 0.50 (55%) in r²SCAN+rVV10, 0.35 (39%) in optB88-vdW and 0.16 (18%) in RPBE. On average rev-vdW-DF2 put the 7 from the gas 0.56 eV (77%) too low, the 5 splittings on the surface 0.29 eV (31%) too low and the 3 recombinations 0.28 eV (22%) too high. In rev-vdW-DF2, 29 differences between them of over 0.2 eV (0.87 on average) were 58% off, and 86% had the right sign. So rev-vdW-DF2 missed our pass mark (0.2 eV and 25%, with differences under 50% off and 85% right in sign). RPBE met it. Trends between faces are barely tested. No measured case had a halogen, a precursor or a large ligand, or was on Mo or a silicide. That check is of clean faces. Among spectators only two values were checked, water's binding among O on Ru and CO's barrier to burning among O on Rh (with 0.44 of a layer, against the measured 0.5), and the mean absolute error was 0.18 eV (20% of the mean size) in rev-vdW-DF2, 0.33 (37%) in r²SCAN+rVV10, 0.18 (21%) in optB88-vdW and 0.27 (30%) in RPBE. These are too few for a pass."], "members": [{"member": "none", "note": "The saddle's mode hardly changes the reacting Ta–I distance, so it's mainly another motion, such as a turn, a slide or an approach to the slab.", "rev-vdW-DF2": -2.68, "r²SCAN+rVV10": -2.73, "optB88-vdW": -2.49, "RPBE": -0.68}, {"member": "N(CH3)2*, 6 in the cell, or 3.9 a nm²", "note": "Its own record lists doubts.", "rev-vdW-DF2": -0.39, "r²SCAN+rVV10": -0.7, "optB88-vdW": -0.61, "RPBE": 1.57}, {"member": "CH3*, 10 in the cell, or 6.5 a nm²", "note": "Its own record lists doubts.", "rev-vdW-DF2": -0.64, "r²SCAN+rVV10": -0.92, "optB88-vdW": -0.89, "RPBE": 0.59}, {"member": "Cl*, 12 in the cell, or 7.9 a nm²", "note": "On the lowest proposed path DFT couldn't converge this step's saddle, so the barrier is only an estimate, which may be too high or too low. Its own record lists doubts. ", "r²SCAN+rVV10": 0.3, "optB88-vdW": 0.04, "RPBE": 1.4}, {"member": "Si*, 18 in the cell, or 11.8 a nm²", "note": "Its own record lists doubts.", "rev-vdW-DF2": -2.11, "r²SCAN+rVV10": -2.11, "optB88-vdW": -2.04, "RPBE": -0.05}, {"member": "H*, 21 in the cell, or 13.8 a nm²", "note": "Its own record lists doubts. ", "rev-vdW-DF2": -0.41, "r²SCAN+rVV10": -0.51, "RPBE": 1.66}, {"member": "Ta*, 27 in the cell, or 17.7 a nm²", "note": "On the lowest proposed path DFT couldn't converge this step's saddle, so the barrier is only an estimate, which may be too high or too low. Its own record lists doubts. ", "rev-vdW-DF2": -7.94, "r²SCAN+rVV10": -8.86, "optB88-vdW": -7.83, "RPBE": -6.01}]}]}